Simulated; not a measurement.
{"film": "amorphous SiO₂", "guest": "Sr", "charge": "+2", "method": "Plane-wave PAW DFT in our DFT code, at Γ, in fixed periodic cells with one added atom of the guest. Many starts were proposed by a learned potential, and r²SCAN found every structure here, with a cutoff of 330 eV, coarse grids and a held total spin. Energies are single points at those structures, with a free spin and the program's search for lower electronic states, in r²SCAN, r²SCAN+rVV10 and PBEsol at 570 eV, and in HSE06 and DD-PBE0 at 510 eV. (The cutoffs are smooth, and the program's warnings quote their upper ends, 10% higher.) Another method may prefer another site, spin or path than r²SCAN's. DD-PBE0 is PBE0 with 1/ε∞ of exact exchange, here 0.47. A full shell with a wide gap was tested for a magnetic state only in r²SCAN. There is no spin–orbit coupling, and no thermal or zero-point term. A cell's highest filled and lowest empty Kohn–Sham levels are given where they lie at the guest, shifted for its images, which can put them outside the gap.", "cells": "The film is modelled by 6 periodic cells, with no surface, which were chosen from 12 for a low energy, a wide gap and few dangling bonds. First the learned potential PET-MAD-S 1.6 quenched them from the melt at a median rate of about 80 K/ps, with springs to keep hot anions from pairing. r²SCAN, in an earlier build of our DFT code, then aged each by keeping whichever of over 100 local disturbances lowered it, and r²SCAN+rVV10 relaxed it to zero stress. This record uses 4 of them.", "check_against_measurements": "This film and charge haven't been checked. In the method's main check, which it missed, singly charged ions' barriers in SiO₂ and As₂Se₃ were about a quarter too low. Six looser comparisons were from 56% too low to 31% too high, and four disputed or doubtful measurements were missed by factors of 2 to 9.", "known_errors": "Cells' barriers scatter by a median 21% of their mean. A missed chain leaves a barrier too high, and a missed site too low. Searched twice as hard from another seed, 11 barriers under 2.8 eV moved by a mean of 7% (37% at worst). Higher ones are usually too high: 11 moved by a mean of 12% (39% at worst), mostly downwards. The RPA, at r²SCAN's structures, differed from 113 full shells' barriers by a mean of 4%, and VASP's r²SCAN from 14 barriers by 1%. In cells four times as large, 9 barriers at charge +1 moved by a mean of 1.4%, and 3 other saddles weren't found again. Real films have rarer and deeper traps, and other defects, than a few small cells do.", "film_alone": {"atoms_in_a_cell": {"O": 72, "Si": 36}, "density_g_per_cm3": 2.24, "r²SCAN_permittivity_at_Γ_as_a_median_of_three_cells": {"static": 3.82, "optical": 2.14}, "gap_at_Γ_eV": {"r²SCAN": 6.39, "r²SCAN+rVV10": 6.27, "PBEsol": 5.66, "HSE06": 7.5, "DD-PBE0": 10.58}}, "definitions": "A cell's barrier is the highest top on the lowest chain of hops found that takes the guest from its lowest site to a site at least 10 Å away, and counts from the lowest site. The search, in r²SCAN, pulled the guest from the low sites in many directions, ran elastic bands between some of them, converged the saddles that mattered, and relaxed to both sides of each. The other methods were run only at the first site and r²SCAN's one or two highest tops, so they can miss their own highest. It's that atom's own barrier, with no field and no other defect. The charge is the whole cell's, and the barrier has no correction for its images. The film's strain energy is that of its atoms as they stand, with the guest taken away, over the untouched film. Its lasting change compares the last site with the first, each emptied and relaxed. Two of the film's atoms count as bonded up to 0.33 Å over their covalent radii's sum, unless both are Si, Ge, B or P and they share two or more N, O or C neighbours. A bond is listed as broken or made only if their distance also changes by over 0.5 Å, and a metal's contacts with metals, Si or Ge aren't listed.", "this_charge's_mean_energy_over_the_stablest_at_mid-gap_eV": {"r²SCAN": 0.0, "HSE06": 0.0}, "mean_barrier_eV": {"r²SCAN": 1.17, "r²SCAN+rVV10": 1.2, "PBEsol": 1.1, "HSE06": 1.09, "DD-PBE0": 1.09}, "methods_spread_percent_of_r²SCAN's": 9, "methods_agree_on_the_cells'_order": true, "rates": {"about": "log₁₀ of the rate a second of such a move, from each method's mean barrier, with an assumed prefactor of 10¹³ a second, no field, and the film and the charge unchanged. An error of 0.2 eV is 1.5 powers of ten at 400 °C.", "100 °C": {"r²SCAN": -2.8, "r²SCAN+rVV10": -3.2, "PBEsol": -1.9, "HSE06": -1.7, "DD-PBE0": -1.7, "r²SCAN's_slowest_and_fastest_cells": [-8.5, 0.5]}, "400 °C": {"r²SCAN": 4.2, "r²SCAN+rVV10": 4.0, "PBEsol": 4.8, "HSE06": 4.8, "DD-PBE0": 4.8, "r²SCAN's_slowest_and_fastest_cells": [1.1, 6.0]}}, "by_cell": {"cell 1": {"search": "214 pulls and 6 bands met 25 sites and 10 converged saddles, in 4,367 force calls, of which the last 3,626 gained little or nothing.", "barrier_eV": {"r²SCAN": 0.94, "r²SCAN+rVV10": 0.95, "PBEsol": 0.87, "HSE06": 0.87, "DD-PBE0": 0.87}, "r²SCAN": {"lowest_site": {"film's_bonds_changed": "none", "neighbours_Å": "O 2.65, O 2.73, O 2.77, O 2.82, O 2.83, O 2.87, O 2.97, O 3.11", "guest's_Bader_charge_e": 1.76, "cell's_moment_μB": 0, "film's_strain_energy_eV": 1.3, "atoms_within_3.6_Å_of_the_guest_xyz": "O 1.62 0.54 2.03; O 0.59 0.51 -2.62; O -0.63 2.50 1.00; O -2.77 -0.33 -0.40; O -1.56 1.51 -1.81; O 1.34 2.48 -0.55; O -1.50 -2.38 -0.93; O 0.62 -3.03 0.34; O 2.81 0.53 -1.46; Si -2.98 1.16 -1.06; O -0.45 -0.44 3.44; Si 2.10 -0.09 -2.80; Si -0.53 1.59 -3.11; Si 0.54 3.52 0.43"}, "highest_top": {"distance_from_the_lowest_site_Å": 8.6, "film's_bonds_changed_since_then": "none", "neighbours_Å": "O 2.50, O 2.51, O 2.51, O 2.60, O 2.65, O 2.82", "guest's_Bader_charge_e": 1.73, "cell's_moment_μB": 0, "film's_strain_energy_eV": 1.54, "atoms_within_3.6_Å_of_the_guest_xyz": "O 1.40 1.85 -0.94; O 1.54 1.26 1.52; O -1.64 -1.47 -1.20; O -0.95 -2.15 1.10; O -1.00 1.52 -1.94; O -2.69 -0.25 0.81; Si -2.32 -1.73 0.29; Si 0.11 2.68 -1.57; Si 2.45 2.01 0.35; O -0.59 3.34 -0.27"}, "hops": [{"top_eV": 0.8, "top_is": "a site with next to no barrier beside it", "neighbours_at_the_top_Å": "O 2.54, O 2.57, O 2.67, O 2.80, O 2.85, O 2.92, O 2.95", "next_site_eV": 0.53, "neighbours_there_Å": "O 2.61, O 2.70, O 2.72, O 2.76, O 2.84, O 2.90, O 3.19", "guest_moves_Å": 3.5, "film's_largest_move_Å": 0.4, "lesser_sites_passed": 1}, {"top_eV": 0.9, "neighbours_at_the_top_Å": "O 2.64, O 2.68, O 2.73, O 2.83", "next_site_eV": 0.58, "neighbours_there_Å": "O 2.57, O 2.61, O 2.65, O 2.69, O 2.76, O 3.10", "guest_moves_Å": 3.3, "film's_largest_move_Å": 0.3, "lesser_sites_passed": 1}, {"top_eV": 0.73, "top_is": "the highest point of a pull or a band, as no saddle converged", "neighbours_at_the_top_Å": "O 2.58, O 2.59, O 2.76, O 2.90, O 3.10", "next_site_eV": 0.49, "neighbours_there_Å": "O 2.61, O 2.62, O 2.66, O 2.83, O 2.90, O 2.91, O 3.19", "guest_moves_Å": 2.6, "film's_largest_move_Å": 0.3, "lesser_sites_passed": 2}, {"top_eV": 0.94, "neighbours_at_the_top_Å": "O 2.50, O 2.51, O 2.51, O 2.60, O 2.65, O 2.82", "next_site_eV": 0.18, "neighbours_there_Å": "O 2.54, O 2.58, O 2.59, O 2.60, O 2.67, O 2.87, O 2.99, O 3.05, O 3.18", "guest_moves_Å": 4.4, "film's_largest_move_Å": 0.4}], "film's_bonds_changed_at_the_end": "none", "lasting_change_in_the_film_eV": 0.0}}, "cell 2": {"search": "117 pulls and 6 bands met 22 sites and 10 converged saddles, in 2,995 force calls, until nothing was left to try.", "barrier_eV": {"r²SCAN": 1.59, "r²SCAN+rVV10": 1.61, "PBEsol": 1.46, "HSE06": 1.51, "DD-PBE0": 1.44}, "r²SCAN": {"lowest_site": {"film's_bonds_changed": "none", "neighbours_Å": "O 2.65, O 2.65, O 2.68, O 2.68, O 2.68, O 2.72, O 2.85, O 3.01, O 3.04", "guest's_Bader_charge_e": 1.73, "cell's_moment_μB": 0, "film's_strain_energy_eV": 1.37, "atoms_within_3.6_Å_of_the_guest_xyz": "O 2.16 0.79 1.30; O 1.98 -1.25 -1.26; O 0.77 0.64 -2.48; O -2.21 0.18 1.51; O -0.19 1.36 2.30; O -1.16 -2.46 -0.17; O -0.22 2.58 -1.20; O -2.71 0.87 -0.99; O 0.75 -2.51 1.54; Si 1.41 1.66 2.49; Si -3.35 0.11 0.30; Si 1.93 -0.49 -2.73; Si -0.10 2.01 -2.74; Si -1.62 0.77 2.94; Si -0.11 -3.49 0.53"}, "highest_top": {"distance_from_the_lowest_site_Å": 1.9, "film's_bonds_changed_since_then": "none", "neighbours_Å": "O 2.35, O 2.40, O 2.51, O 2.85, O 2.87, O 3.00", "guest's_Bader_charge_e": 1.73, "cell's_moment_μB": 0, "film's_strain_energy_eV": 1.82, "atoms_within_3.6_Å_of_the_guest_xyz": "O 1.11 -0.97 1.84; O -1.58 1.26 -1.28; O -0.37 -0.68 -2.39; O 0.85 1.40 2.33; O 0.78 -2.56 -1.03; Si 0.36 -0.01 2.94; O -1.25 -0.08 2.72; Si -1.44 0.53 -2.76; O -1.60 2.59 0.88; Si 0.74 -1.91 -2.53; Si -1.52 2.81 -0.73; O 0.00 3.24 -1.08"}, "hops": [{"top_eV": 1.59, "neighbours_at_the_top_Å": "O 2.35, O 2.40, O 2.51, O 2.85, O 2.87, O 3.00", "next_site_eV": 0.82, "neighbours_there_Å": "O 2.51, O 2.63, O 2.65, O 2.71, O 2.88, O 3.20", "guest_moves_Å": 3.4, "film's_largest_move_Å": 0.6}, {"top_eV": 1.11, "neighbours_at_the_top_Å": "O 2.53, O 2.71, O 2.76, O 2.81, O 2.90", "next_site_eV": 0.65, "neighbours_there_Å": "O 2.47, O 2.59, O 2.75, O 2.83, O 2.86, O 2.92", "guest_moves_Å": 2.6, "film's_largest_move_Å": 0.3}, {"top_eV": 1.42, "neighbours_at_the_top_Å": "O 2.40, O 2.47, O 2.48, O 2.55, O 2.96, O 3.16", "next_site_eV": 0.4, "neighbours_there_Å": "O 2.58, O 2.61, O 2.67, O 2.69, O 2.74, O 2.75", "guest_moves_Å": 5.1, "film's_largest_move_Å": 0.3, "lesser_sites_passed": 1}, {"top_eV": 0.97, "neighbours_at_the_top_Å": "O 2.48, O 2.51, O 2.63, O 2.69, O 2.94", "next_site_eV": 0.89, "neighbours_there_Å": "O 2.63, O 2.64, O 2.67, O 2.77, O 2.86", "guest_moves_Å": 2.9, "film's_largest_move_Å": 0.2}], "film's_bonds_changed_at_the_end": "none", "lasting_change_in_the_film_eV": 0.0}}, "cell 3": {"search": "202 pulls and 12 bands met 23 sites and 5 converged saddles, in 4,115 force calls, of which the last 3,634 gained little or nothing.", "barrier_eV": {"r²SCAN": 0.93, "r²SCAN+rVV10": 0.94, "PBEsol": 0.87, "HSE06": 0.89, "DD-PBE0": 0.86}, "r²SCAN": {"lowest_site": {"film's_bonds_changed": "none", "neighbours_Å": "O 2.52, O 2.68, O 2.72, O 2.78, O 2.83, O 2.83, O 2.85", "guest's_Bader_charge_e": 1.76, "cell's_moment_μB": 0, "film's_strain_energy_eV": 1.25, "atoms_within_3.6_Å_of_the_guest_xyz": "O -1.26 -2.10 -0.59; O -1.13 1.11 2.16; O -2.41 0.79 -0.98; O -0.48 0.87 -2.59; O -0.45 -1.27 2.49; O -0.39 2.79 0.28; O 0.96 -1.97 -1.82; Si -0.47 -2.77 -1.86; Si -1.91 1.62 -2.30; Si -0.99 2.72 1.83; Si -0.95 -0.01 3.39; O 2.90 -2.02 0.49"}, "highest_top": {"distance_from_the_lowest_site_Å": 9.8, "film's_bonds_changed_since_then": "none", "neighbours_Å": "O 2.44, O 2.51, O 2.60, O 2.66, O 3.00, O 3.21", "guest's_Bader_charge_e": 1.75, "cell's_moment_μB": 0, "film's_strain_energy_eV": 1.47, "atoms_within_3.6_Å_of_the_guest_xyz": "O 1.97 -1.23 0.74; O -1.88 0.29 -1.64; O 1.45 0.99 1.91; O -0.94 2.43 -0.52; O 1.10 -2.43 -1.36; Si -2.36 1.66 -0.89; O -0.94 0.94 2.92; Si 2.56 -0.26 1.94; O -2.98 1.12 0.52; O -1.18 -2.01 -2.35; Si 2.05 -2.72 -0.05; Si -2.52 -1.18 -2.09; Si 0.50 1.74 3.07"}, "hops": [{"top_eV": 0.78, "neighbours_at_the_top_Å": "O 2.61, O 2.70, O 2.90, O 2.90, O 3.13", "next_site_eV": 0.2, "neighbours_there_Å": "O 2.58, O 2.65, O 2.74, O 2.81, O 2.96, O 2.98", "guest_moves_Å": 4.1, "film's_largest_move_Å": 0.3, "lesser_sites_passed": 1}, {"top_eV": 0.41, "neighbours_at_the_top_Å": "O 2.51, O 2.59, O 2.76, O 3.06, O 3.09, O 3.14", "next_site_eV": 0.03, "neighbours_there_Å": "O 2.58, O 2.65, O 2.68, O 2.75, O 2.80, O 2.95", "guest_moves_Å": 3.5, "film's_largest_move_Å": 0.4}, {"top_eV": 0.62, "top_is": "a site with next to no barrier beside it", "neighbours_at_the_top_Å": "O 2.53, O 2.67, O 2.70, O 2.79, O 2.94", "next_site_eV": 0.49, "neighbours_there_Å": "O 2.68, O 2.71, O 2.71, O 2.90, O 2.94, O 2.99, O 3.00, O 3.05", "guest_moves_Å": 3.5, "film's_largest_move_Å": 0.3, "lesser_sites_passed": 1}, {"top_eV": 0.93, "neighbours_at_the_top_Å": "O 2.44, O 2.51, O 2.60, O 2.66, O 3.00, O 3.21", "next_site_eV": 0.08, "neighbours_there_Å": "O 2.63, O 2.65, O 2.71, O 2.86, O 3.03, O 3.04, O 3.09, O 3.16", "guest_moves_Å": 3.8, "film's_largest_move_Å": 0.3}], "film's_bonds_changed_at_the_end": "none", "lasting_change_in_the_film_eV": 0.0}}, "cell 4": {"search": "307 pulls and 11 bands met 29 sites and 12 converged saddles, in 5,141 force calls, of which the last 3,551 gained little or nothing.", "barrier_eV": {"r²SCAN": 1.22, "r²SCAN+rVV10": 1.28, "PBEsol": 1.21, "HSE06": 1.1, "DD-PBE0": 1.19}, "r²SCAN": {"lowest_site": {"film's_bonds_changed": "none", "neighbours_Å": "O 2.56, O 2.64, O 2.70, O 2.75, O 2.79, O 2.92, O 2.93, O 3.02", "guest's_Bader_charge_e": 1.75, "cell's_moment_μB": 0, "film's_strain_energy_eV": 1.18, "atoms_within_3.6_Å_of_the_guest_xyz": "O -0.96 -0.92 2.19; O 2.62 0.15 0.30; O -2.37 -0.94 -0.87; O 1.00 1.53 -2.06; O -1.56 1.14 -2.01; O 1.69 -1.97 1.36; O 0.75 2.57 1.17; O -1.72 1.91 1.57; O 0.09 -3.28 -0.27; Si -0.43 2.26 -2.42; Si -0.38 2.42 2.33; O 0.19 1.16 3.20; Si 2.98 -0.95 1.51; Si -2.76 0.00 -2.17"}, "highest_top": {"distance_from_the_lowest_site_Å": 7.3, "film's_bonds_changed_since_then": "none", "neighbours_Å": "O 2.63, O 2.69, O 2.81, O 3.18", "guest's_Bader_charge_e": 1.82, "cell's_moment_μB": 0, "film's_strain_energy_eV": 1.1, "atoms_within_3.6_Å_of_the_guest_xyz": "O 1.35 1.79 -1.38; O -2.58 0.51 0.58; O 2.29 -1.41 -0.84; O -0.56 1.03 -2.96; O -2.89 -1.34 -1.10; Si 1.05 1.24 -2.97; O 1.65 -0.27 -3.02; Si -3.43 0.16 -0.78; O 1.76 0.49 3.03; O -1.77 0.94 2.92"}, "hops": [{"top_eV": 1.22, "neighbours_at_the_top_Å": "O 2.63, O 2.69, O 2.81, O 3.18", "next_site_eV": 0.68, "neighbours_there_Å": "O 2.54, O 2.70, O 2.70, O 2.73, O 2.76, O 2.80", "guest_moves_Å": 9.3, "film's_largest_move_Å": 0.3, "lesser_sites_passed": 5}, {"top_eV": 1.16, "neighbours_at_the_top_Å": "O 2.44, O 2.46, O 2.94, O 3.16, O 3.16", "next_site_eV": 1.06, "neighbours_there_Å": "O 2.52, O 2.54, O 2.60, O 2.65, O 2.97, O 3.01", "guest_moves_Å": 2.1, "film's_largest_move_Å": 0.2}], "film's_bonds_changed_at_the_end": "none", "lasting_change_in_the_film_eV": 0.0}}}, "run_times": ["further relaxations at one charge, in r²SCAN at the searches' cutoff, in our DFT code, 4 runs (109 atoms): 752 to 873 s each on 8 vCPUs (AMD EPYC).", "a stretch of the search for hops, in r²SCAN at the searches' cutoff, in our DFT code, 7 runs (109 atoms): 574 to 7,259 s each on 8 vCPUs (AMD EPYC).", "single points in r²SCAN, with the search for lower states, in our DFT code, 11 runs (108 to 109 atoms): 103 to 327 s each on 8 vCPUs (AMD EPYC).", "single points in r²SCAN, then r²SCAN+rVV10, then PBEsol, with the search for lower states, in our DFT code, 12 runs (109 atoms): 83 to 105 s each on 8 vCPUs (AMD EPYC).", "single points in HSE06, then DD-PBE0, with the search for lower states, in our DFT code, 12 runs (109 atoms): 13 to 25 s each on one H200.", "relaxations of the film with the guest taken out, in r²SCAN at the searches' cutoff, in our DFT code, 4 runs (108 atoms): 144 to 189 s each on 4 vCPUs (AMD EPYC).", "bands that could complete a lower chain, in r²SCAN at the searches' cutoff, in our DFT code (109 atoms): 18 s on one H100."]}